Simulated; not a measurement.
{"formula": "ScVN2", "space_group": "R-3m", "property": "relaxed structure and formation energy", "method": {"name": "r²SCAN", "program": "dft", "known_error": "On magnetic metals in our tests, it missed measured formation enthalpies by 0.08 eV per atom and volumes by 2% on average. Its competing phases and elements may have used any of our builds. Put on one zero, their energies agreed within 0.13 meV per atom in nine of ten, but about one magnetic run in fifty ended in another state."}, "notes": ["A learned potential took the relaxation's first steps, and DFT finished it. No distortion of lower symmetry was looked for, except any that an order of spins or orbitals brings, so the crystal may be unstable against one.", "The hull is built from a list of measured and predicted phases of these elements, in the same method. Most of those were relaxed by a learned potential and then loosely by DFT, which in a few left the potential's cell as it was.", "In our tests the cohesive energies of 22 transition metals missed by 0.4 eV per atom on average, and a compound carries its elements' errors in proportion.", "The states at the Fermi level are averaged over about 0.1 eV.", "The formation energy is relative to hcp Sc (ferromagnetic in r²SCAN, unlike the real metal; the moments lower that metal by about 40 meV per Sc atom), bcc V and N₂ molecules.", "r²SCAN can give a metal moments that are too large, or that the real one lacks, and can choose the wrong order."], "values": {"formation_energy_eV_per_atom": -1.714, "energy_above_hull_meV_per_atom": 53, "cohesive_energy_eV_per_atom": 6.28, "band_gap_eV": 0.0, "states_at_fermi_level_per_eV_per_atom": 0.21, "unenhanced_sommerfeld_coefficient_mJ_per_K2_per_mol_of_atoms": 0.5, "density_g_per_cm3": 5.14, "volume_Å3_per_atom": 10.0, "magnetic_order": "antiferromagnetic", "kind_of_order_is_decided_in_this_method": true, "net_moment_μB_per_formula_unit": 0.0, "dimensions_of_bonding": 3, "is_polar": false, "nearest_neighbours_Å": {"V–N": 2.12, "Sc–N": 2.19}, "neighbours": {"Sc": "6 N at 2.19 Å, 6 Sc at 3.05 Å and 6 V at 3.05 Å [ScN₆ octahedron]", "V": "6 N at 2.12 Å, 6 V at 3.05 Å and 6 Sc at 3.05 Å [VN₆ octahedron]", "N": "3 V at 2.12 Å and 3 Sc at 2.19 Å"}, "lowest_mixture_of_other_formulas": [{"formula": "ScN", "space_group": "Fm-3m", "share_of_atoms": 0.5, "formation_energy_eV_per_atom": -2.18, "structure_is_from": "the Materials Project"}, {"formula": "VN", "space_group": "P-6m2", "share_of_atoms": 0.5, "formation_energy_eV_per_atom": -1.355, "structure_is_from": "the Materials Project"}], "energy_above_that_mixture_meV_per_atom": 53}, "structure": {"cell": {"a": 3.046, "c": 14.939}, "sites": [["Sc", "3a", 0, 0, 0], ["V", "3b", 0, 0, 0.5], ["N", "6c", 0, 0, 0.2454]], "relaxed_in": "r²SCAN", "before_relaxation": {"source": "a calculated one from the Alexandria database", "space_group": "R-3m", "cell": {"a": 3.029, "c": 14.964}, "sites": [["Sc", "3a", 0, 0, 0], ["V", "3b", 0, 0, 0.5], ["N", "6c", 0, 0, 0.2441]]}}, "notes_on_the_results": {"notes": ["Through its 6 N, Sc shares edges with 6 Sc and 6 V, and corners with 6 V. Through its 6 N, V shares edges with 6 Sc and 6 V, and corners with 6 Sc.", "Another structure of this formula, one built by analogy with a form of ScTaN₂, in space group P6_3/mmc, lies 17 meV per atom above the crystal.", "In its magnetic order, a distortion strains the crystal by up to 1.2% and shifts atoms by up to 0.04 Å, which is averaged out in the structure that is given. Before that averaging, V has 6 N (2 at 2.08, 2 at 2.11 and 2 at 2.16 Å).", "It has no gap, as the valence and conduction bands overlap, by at least 0.27 eV."]}, "run_times": {"relaxation_and_ground_state": ["The learned potential PET-OMat, first guess at the structure, which DFT may not use (4 atoms): 9 s on 4 vCPUs (AMD EPYC).", "r²SCAN single point, 10 runs: from 4 s (4 atoms, 256 k-points, spin-polarised) to 15 s (8 atoms, 432 k-points, spin-polarised, light settings) on 4 vCPUs (AMD EPYC), summing to 87 s.", "r²SCAN single point, 11 runs (spin-polarised): from 10 s (16 atoms, 216 k-points, light settings) to 73 s (16 atoms, 1,728 k-points) on 16 vCPUs (AMD EPYC), summing to 5.3 min.", "r²SCAN relaxation (4 atoms, 864 k-points, spin-polarised, 6 steps): 16 s on 4 vCPUs (AMD EPYC).", "r²SCAN relaxation, 11 runs (spin-polarised): from 12 s (8 atoms, 432 k-points, 6 steps) to 1.7 min (16 atoms, 1,728 k-points, 5 steps) on 16 vCPUs (AMD EPYC), summing to 7.6 min.", "r²SCAN single point, 3 runs (spin-polarised, light settings): from 6 s (4 atoms, 256 k-points) to 20 s (4 atoms, 1,024 k-points) on 4 vCPUs (AMD EPYC), summing to 35 s.", "r²SCAN relaxation (4 atoms, 5,324 k-points, spin-polarised, 6 steps): 55 s on 16 vCPUs (AMD EPYC).", "r²SCAN single point with band energies, 3 runs (16 atoms, 1,728 k-points, spin-polarised): from 45 s (bands at 16 k-points) to 71 s (bands at 413 k-points) on 16 vCPUs (AMD EPYC), summing to 2.7 min.", "Together these used 4.6 vCPU-hours."]}}